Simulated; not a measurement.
{"formula": "Cs2PdSe8", "space_group": "I4_1/acd", "property": "refractive index and optical absorption", "method": {"name": "r²SCAN+rVV10 by independent particles, moved to HSE06's gap, without excitons, local fields, phonons or spin–orbit coupling", "program": "dft", "known_error": "In our tests on 54 crystals with direct gaps over 1.2 eV, it missed the refractive index measured below the gap by 3% on average, while Abbe numbers were about a quarter too high, and absorption near the edge was often only half the measured."}, "notes": ["The onsets share the error of HSE06's gap. In our tests on nine compounds of Pd, Pt or Ir without moments, none an oxide, fluoride or chloride, HSE06 missed the measured gap by 0.3 eV on average, either way.", "Coordinates of k are in the reciprocal axes of the conventional cell.", "The remaining notes are on the crystal's structure and ground state.", "The gap in r²SCAN+rVV10 is typically 20 to 30% too narrow, by our tests."], "caution": "Some of these results are doubtful; see the notes after them.", "values": {"refractive_index_at_long_wavelengths": 2.5, "electronic_permittivity": 6.25, "refractive_index_at_589_nm": 2.89, "refractive_index_at_589_nm_by_polarisation": {"across c": 3.0, "along c": 2.67}, "birefringence_at_long_wavelengths": 0.228, "birefringence_at_589_nm": 0.335, "abbe_number": null, "onset_of_direct_absorption_at_1_per_μm_eV": 2.35, "onset_above_band_gap_eV": 0.3, "onset_of_direct_absorption_at_10_per_μm_eV": 2.55, "direct_absorption_at_589_nm_per_μm": 0.019, "efficiency_of_an_ideal_solar_cell_0.5_μm_thick_by_direct_absorption_percent": 13.6}, "structure": {"origin_choice": 2, "cell": {"a": 15.015, "c": 12.819}, "sites": [["Cs", "16f", 0.1164, 0.3664, 0.125], ["Pd", "8a", 0, 0.25, 0.375], ["Se", "32g", 0.0295, 0.0902, 0.8856], ["Se", "32g", 0.0953, 0.0031, 0.343]], "relaxed_in": "r²SCAN+rVV10", "starting_structure": "a calculated one from the Materials Project"}, "ground_state": {"method": "r²SCAN+rVV10", "program": "dft", "energy_above_hull_meV_per_atom": 0, "magnetic_order": "none"}, "notes_on_the_results": {"notes": ["Every transition is moved up by 0.68 eV, which makes the least direct gap 2.05 eV, as in HSE06. That is also its band gap.", "The transition across r²SCAN+rVV10's least direct gap, at a point near k = (1, 0, 0.07), is forbidden or nearly so: its Kane energy 2|p|²/m is under 0.01 eV. The first transition at that point whose mean Kane energy is 1 eV or more lies 0.65 eV higher.", "Direct absorption that is under 1 per μm, but can still matter in a thick piece, begins at the least direct gap of 2.05 eV.", "Some polarisation reaches 1 per μm at 2.34 eV, and at 2.44 eV all of them do, a spread of 0.10 eV. By axis, it is first reached at 2.34 eV across c and 2.44 eV along c.", "Up to 9 eV, the mean ε₂, smoothed by 0.1 eV, has peaks of 10 at 3.4 eV and 5.6 at 6.9 eV.", "Light of 589 nm lies above the direct gap, so the index there is the real part of a complex one, which we haven't tested and which can change fast with the wavelength. The mean index rises by 0.5621 from 656 to 486 nm, for an Abbe number of 3.4, which doesn't count, since the crystal absorbs at or near those wavelengths.", "Sunlight (AM1.5G) offers 13.6 mA/cm² above the band gap of 2.05 eV, of which a film 500 nm thick on a mirror, with no reflection at its front, absorbs 8.5. With only the radiative loss of a perfect absorber with that gap, a film's efficiency would be 13.6%."]}, "run_times": {"this_property": ["HSE06 single point with band energies (44 atoms, 4 k-points, bands at 1 k-point): 64 s on 32 vCPUs (AMD EPYC).", "r²SCAN+rVV10 single point with independent-particle optics (44 atoms, 3×3×3 k-mesh, 267 empty bands, k·p interpolation between the k-points): 17 min on 32 vCPUs (AMD EPYC).", "r²SCAN+rVV10 single point with independent-particle optics (44 atoms, 3×3×3 k-mesh, 1 k-point for the optics, 91 empty bands): 69 s on 16 vCPUs (AMD EPYC).", "Together these used 9.7 vCPU-hours."]}}